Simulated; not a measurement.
{"formula": "Cs2CeSm2S6", "space_group": "C2/m", "property": "Bader charges", "method": {"name": "r²SCAN+rVV10, with Bader's analysis of the density", "program": "our DFT code", "known_error": "In our tests on ten compounds of lanthanides with 4f in the core, our DFT code's charge on the lanthanide was 0.03 to 0.08 e higher than VASP's, and no other element's differed by more."}, "notes": ["A Bader charge is not an oxidation state: in a salt it's usually smaller, and in an alloy it also counts how the atoms share the space.", "Our own script averages the atoms' charges, and gives any maximum of the density on a bond between two like atoms of a non-metal or metalloid to those atoms.", "The remaining notes are on the crystal's structure and ground state.", "Sm is calculated as trivalent, with its 4f electrons held in the core, so their moment and levels are left out. Its PAW file is pslibrary's, regenerated with an added f projector that was set by agreement with VASP.", "r²SCAN leaves the 4f electron of trivalent Ce at the Fermi level, which can make an insulator a metal. A partly filled 4f shell has several states in r²SCAN, and a calculation can end in one that is up to 0.1 eV per atom above the lowest. Sm's empty 4f level may really lie below the conduction band, and narrow the gap.", "The gap in r²SCAN+rVV10 is typically 20 to 30% too narrow, by our tests."], "caution": "The crystal's structure or ground state is in some doubt; see the notes after the results.", "structure": {"cell": {"a": 7.092, "b": 12.26, "c": 8.506, "beta": 106.42}, "sites": [["Cs", "4g", 0, 0.1691, 0], ["Ce", "2c", 0, 0, 0.5], ["Sm", "4h", 0, 0.3338, 0.5], ["S", "4i", 0.2631, 0, 0.3195], ["S", "8j", 0.2237, 0.1636, 0.6806]], "relaxed_in": "r²SCAN+rVV10", "starting_structure": "a calculated one from the Alexandria database"}, "values": {"mean_charges_e": {"Cs": 0.82, "Ce": 1.98, "Sm": 1.95, "S": -1.25}, "mean_basin_volumes_Å3": {"Cs": 37.9, "Ce": 18.5, "Sm": 18.0, "S": 34.2}}, "ground_state": {"method": "r²SCAN+rVV10", "program": "our DFT code", "energy_above_hull_meV_per_atom": 25, "magnetic_order_without_the_4f_moments_of_Sm": "none"}, "notes_on_the_results": {"notes": ["The basins leave out 6% of the cell, where the density is under 0.001 electrons per bohr³.", "The remaining notes are on the crystal's structure and ground state.", "Its Ce comes out tetravalent, with no moment, which is doubtful in a compound without N, O, F or Cl: in our tests Ce was trivalent in all 30 such compounds that had a gap and a measured structure, though most of their formulas ask for that. So the real crystal, if it exists, may have moments on Ce, and then a narrower gap or none, whatever the method's usual error."]}, "run_times": {"this_property": ["Our DFT code, r²SCAN+rVV10 single point with Bader charges (11 atoms, 108 k-points): 15 s on 16 vCPUs (Intel Xeon)."]}}